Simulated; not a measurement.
{"formula": "HfNiAl", "space_group": "P-62m", "property": "phonon-limited electrical resistivity", "method": {"name": "An attempt at harmonic phonons and their coupling to the electrons by linear response in r²SCAN, without spin–orbit coupling", "program": "dft", "known_error": "In our tests, several metals that have been made had an imaginary phonon in PBEsol, and of the 48 that didn't, three had one in r²SCAN."}, "structure": {"cell": {"a": 6.837, "c": 3.43}, "sites": [["Hf", "3f", 0.4084, 0, 0], ["Ni", "1a", 0, 0, 0], ["Ni", "2d", "1/3", "2/3", 0.5], ["Al", "3g", 0.7504, 0, 0.5]], "relaxed_in": "r²SCAN", "starting_structure": "a calculated one from the Materials Project"}, "values": {"resistivity_300K_microohm_cm": null}, "ground_state": {"method": "r²SCAN", "program": "dft", "energy_above_hull_meV_per_atom": 0, "magnetic_order": "none"}, "notes_on_the_results": {"notes": ["No value is given. In r²SCAN it has an imaginary harmonic phonon, of 5.5i meV at q = (0.5, 0, 0.5) in the reciprocal axes of the cell that is given. The crystal may distort, or be held by its atoms' own motion, or the functional may be wrong. In that phonon, Ni has 65% of the atoms' mean square displacement, Hf 24% and Al 12%. That displacement is 73% along c and 27% in the plane of a and b. Of the mean square motion between Ni and its nearest neighbours (Al and Hf), 8% is along the bonds and the rest across them."]}, "run_times": {"this_property": ["r²SCAN single point, 2 runs (9 atoms): 7 s (112 k-points) and 27 s (960 k-points) on 4 vCPUs (AMD EPYC).", "r²SCAN relaxation (9 atoms, 396 k-points, 4 steps): 19 s on 4 vCPUs (AMD EPYC).", "r²SCAN DFPT electron–phonon coupling with its ground state, Boltzmann resistivity and Eliashberg equations, stopped early after an imaginary phonon (9 atoms, 128 k-points, 16-point q-mesh): 2.1 min on 60 vCPUs (Intel Xeon).", "Together these used 2.1 vCPU-hours."]}}